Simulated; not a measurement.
{"formula": "CuAlSeS", "space_group": "Cc", "property": "dielectric response", "method": {"name": "r²SCAN perturbation theory, at 0 K", "program": "dft"}, "notes": ["Our six compounds of Cu had electronic permittivities 15 to 38% too high.", "The indices and the reflectance, at normal incidence, hold well below the gap and above the vibrations, and the polarisability is by Clausius and Mossotti's relation. A single permittivity is a mean over directions, and the single index and the reflectance follow from the mean electronic permittivity. The principal indices are listed lowest first, and the birefringence is their spread.", "Tensors have x along a and y in the plane of a and b, and a Born tensor is that of the atom at its site's listed position, with a row for each direction of the field.", "The listed frequencies are harmonic, at Γ and transverse, with each degenerate set given once. Stability away from Γ wasn't calculated.", "The static permittivity is for a cell that keeps its shape, so it leaves out any part from a piezoelectric strain.", "The remaining notes are on the crystal's structure and ground state.", "r²SCAN puts Cu's and Ag's filled d levels too high, so such a compound's gap is typically 0.6 to 1.1 eV too narrow, and can close."], "caution": "Some of these results are doubtful; see the notes after them.", "values": {"static_permittivity": 8.44, "electronic_permittivity": 6.47, "ionic_permittivity": 1.96, "refractive_index": 2.54, "principal_refractive_indices": [2.52, 2.55, 2.562], "birefringence": 0.042, "reflectance_below_the_gap": 0.19, "electronic_polarisability_Å3_per_formula_unit": 12.3, "static_permittivity_tensor": [[8.35, 0, 0.13], [0, 8.38, 0], [0.13, 0, 8.59]], "electronic_permittivity_tensor": [[6.5, 0, 0.1], [0, 6.5, 0], [0.1, 0, 6.41]], "born_charges_e": [{"site": "Cu", "mean": 0.72, "tensor": [[0.74, 0.06, -0.04], [-0.11, 0.74, -0.12], [-0.08, -0.11, 0.68]]}, {"site": "Al", "mean": 2.63, "tensor": [[2.6, -0.03, 0.01], [0.03, 2.6, 0.01], [0, -0.02, 2.68]]}, {"site": "Se", "mean": -1.58, "tensor": [[-1.6, 0.13, -0.43], [0.08, -1.58, 0.38], [-0.39, 0.33, -1.57]]}, {"site": "S", "mean": -1.76, "tensor": [[-1.74, -0.06, 0.46], [-0.14, -1.76, 0.5], [0.47, 0.51, -1.79]]}], "infrared_active_frequencies_cm-1": [73, 74, 101, 104, 126, 130, 168, 172, 184, 186, 237, 258, 269, 275, 289, 344, 368, 399, 405, 427, 430], "permittivity_that_each_adds": [0.0, 0.0, 0.02, 0.01, 0.02, 0.03, 0.03, 0.02, 0.03, 0.16, 0.0, 0.0, 0.0, 0.11, 0.07, 0.39, 0.09, 0.2, 0.25, 0.11, 0.41], "other_optical_frequencies_cm-1": [], "highest_polar_longitudinal_frequency_cm-1": 473}, "structure": {"cell": {"a": 7.699, "b": 7.698, "c": 6.584, "beta": 125.29}, "sites": [["Cu", "4a", 0, 0.1403, 0], ["Al", "4a", 0.0209, 0.3812, 0.5003], ["Se", "4a", 0.1401, 0.1245, 0.7501], ["S", "4a", 0.1361, 0.3801, 0.2506]], "relaxed_in": "r²SCAN", "starting_structure": "a calculated one from the Open Quantum Materials Database"}, "ground_state": {"method": "r²SCAN", "program": "dft", "energy_above_hull_meV_per_atom": 5, "magnetic_order": "none"}, "notes_on_the_results": {"notes": ["The k-mesh may be coarse for the vibrations. It wasn't refined further, since a small error in their forces would change the static permittivity by under 4%.", "Of the 1.96 that the ions add to the mean permittivity, 0.41 comes from the vibration at 430 cm⁻¹ (kinetic energy 51% S and 49% Al), 0.39 from that at 344 cm⁻¹ (74% Al and 26% Se) and 0.25 from that at 405 cm⁻¹ (52% S and 46% Al). The lowest vibration that adds 0.1 or more is at 186 cm⁻¹ (60% Se and 24% Cu), and adds 0.16. The polar vibrations' mean frequency, weighted by what each adds and taken over inverse squares, is 311 cm⁻¹. That leaves out those under 168 cm⁻¹, which together add only 0.09.", "The lowest optical vibration's kinetic energy is 67% Cu and 23% Se, and the highest one's 51% S and 49% Al."], "on_the_method": {"known_error": "In our tests against measurements, in r²SCAN, electronic permittivities over 5, in transition metals' compounds, were typically 16% too high (12 crystals), and static ones under 20 in those compounds were 13% off (10, mostly measured at room temperature)."}}, "run_times": {"this_property": ["r²SCAN DFPT Γ-point phonons, permittivity and Born charges with their ground state (8 atoms, 100 k-points, further k-points of its own for the field's response): 51 s on 16 vCPUs (AMD EPYC)."]}}